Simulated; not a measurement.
{"formula": "BaPd2Se4", "space_group": "P2_1/m", "property": "effective masses", "method": {"name": "r²SCAN+rVV10 without spin–orbit coupling or phonons, as the bare bands' conductivity masses, averaged over each edge's carriers at 300 K", "program": "The DFT code and BoltzTraP2 26.3.1", "known_error": "In our tests against HSE06 with spin–orbit coupling, r²SCAN's mean masses were 8% off for the electrons of 12 semiconductors and 13% off for the holes of nine, which were mostly too light."}, "notes": ["A carrier's mass is the harmonic mean over directions.", "The distance to the next band is the least at one k-point, among the states within 0.1 eV of the edge.", "Coordinates of k are in the reciprocal axes of the conventional cell."], "caution": "The crystal's structure or ground state is in some doubt; see the notes after the results.", "values": {"electron_mass_mₑ": 0.68, "electron_masses_by_direction_mₑ": {"at 16° from the normal to the bc plane": 0.4, "at 16° from c": 1.0, "along b": 1.1}, "electron_density_of_states_mass_mₑ": 0.81, "effective_density_of_conduction_states_at_300_K_per_cm3": 1.8e+19, "conduction_bottom_at": "zone-boundary point k = (0.5, 0, −0.5)", "distance_to_the_next_conduction_band_eV": 0.92, "hole_mass_mₑ": 1.3, "hole_masses_by_direction_mₑ": {"along a": 0.83, "along b": 1.1, "normal to the ab plane": 4.1}, "hole_density_of_states_mass_mₑ": 1.8, "effective_density_of_valence_states_at_300_K_per_cm3": 6.1e+19, "valence_top_at": "zone-boundary point k = (0.5, 0, 0)", "distance_to_the_next_valence_band_eV": 0.02}, "structure": {"cell": {"a": 6.961, "b": 7.073, "c": 7.579, "beta": 110.27}, "sites": [["Ba", "2e", 0.2805, 0.25, 0.4882], ["Pd", "2a", 0, 0, 0], ["Pd", "2e", 0.5192, 0.25, 0.0143], ["Se", "2e", 0.0443, 0.25, 0.7938], ["Se", "2e", 0.7863, 0.25, 0.4849], ["Se", "4f", 0.3724, 0.0018, 0.1533]], "relaxed_in": "r²SCAN+rVV10", "starting_structure": "a calculated one, made by putting other elements into a structure from the Materials Project or the Crystallography Open Database and relaxing it with the learned potential PET-OMat"}, "ground_state": {"method": "r²SCAN+rVV10", "program": "dft", "energy_above_hull_meV_per_atom": 0, "magnetic_order": "none"}, "notes_on_the_results": {"notes": ["The remaining notes are on the crystal's structure and ground state.", "At its size, the gap in r²SCAN+rVV10 is typically 20 to 40% too narrow, by our tests, and can be under half the real one."]}, "run_times": {"this_property": ["r²SCAN+rVV10 single point with band energies, 6 runs (14 atoms, 72 k-points): from 14 s (bands at 30 k-points) to 32 s (bands at 320 k-points) on 16 vCPUs (AMD EPYC), summing to 2.4 min.", "BoltzTraP2, band interpolation and Boltzmann transport (14 atoms, 5 bands, 587 irreducible k-points): 15 s on 4 vCPUs (AMD EPYC).", "Together these used 39 vCPU-minutes."]}}